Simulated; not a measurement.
{"formula": "Sr6Ga5N", "space_group": "R-3c", "property": "orbital make-up of the electronic states", "method": {"name": "r²SCAN, with Löwdin's projections of the states", "program": "our DFT code", "known_error": "In our tests on 61 crystals, our DFT code and VASP agreed within 0.05 eV on a centre and 1 point on a share nine times in ten, but another choice of orbitals often changes a share by 10 to 60% of itself, and typically moves a centre by 0.1 eV, or by 0.3 for an early metal's d and 0.7 for a metal's p."}, "notes": ["Our DFT code projects the states on free atoms' orbitals, made orthogonal by Löwdin's method, and our own script averages over energy, so counts and shares are approximate.", "A shell's centre is the mean energy of the middle 80% of its filled states, over all its element's atoms, and its marks are the means around their 10% and 90% points. Its count includes its share of the bonds, so a formally empty shell has one too.", "What a shell has below the lowest energy that is counted, as in the 2s bands of N, O and F, is left out, so its count can be short.", "Energies are from the Fermi level, and states are counted down to −12 eV, or −17 for Ga 4s. A shell may have gaps between its marks, so its centre is a mean and needn't be a level. Weight in a distant band can pull a mark far out, and the centre too.", "Densities of states are of both spins, and are converged to about 5%, except beside narrow peaks and in dips. Those at the Fermi level are averaged over about 0.1 eV, so beside a steep edge they take in its tail.", "The rest of the states lies in shells that aren't named, such as most elements' outer s, or in no orbital, as between the atoms. Most metals' empty p shells aren't projected on, so their neighbours' counts and shares take in part of that weight.", "The empty d shell of Sr is projected on for the shares, and not for the counts.", "The d shell of Sr is wide enough to take in part of the neighbours' states, so its weight at the Fermi level can be too high."], "structure": {"cell": {"a": 7.552, "c": 40.238}, "sites": [["Sr", "36f", 0.0127, 0.4454, 0.2027], ["Ga", "12c", 0, 0, 0.1953], ["Ga", "18e", 0.7931, 0, 0.25], ["N", "6b", 0, 0, 0]], "relaxed_in": "r²SCAN", "starting_structure": "a calculated one from the Materials Project"}, "values": {"filled_shells": {"Ga 4s": {"electrons_per_atom": 1.3, "centre_eV": -5.72, "lower_mark_eV": -9.3, "upper_mark_eV": -2.8}, "Ga 4p": {"electrons_per_atom": 2.7, "centre_eV": -1.99, "lower_mark_eV": -6.1, "upper_mark_eV": -0.5}, "N 2p": {"electrons_per_atom": 4.8, "centre_eV": -2.13, "lower_mark_eV": -2.5, "upper_mark_eV": -1.4}}, "states_at_the_fermi_level_per_eV_per_atom": 0.59, "mean_states_per_eV_per_atom_in_ranges_from_the_fermi_level": {"−1.5 to 0 eV": 0.55, "−0.3 to 0 eV": 0.54, "0 to 0.3 eV": 0.43, "0 to 1.5 eV": 0.37}, "shares_at_the_fermi_level_percent": {"Sr 4d": 52, "Ga 4p": 40, "Ga 4s": 1, "N 2p": 1, "the rest": 6}, "states_at_the_fermi_level_per_eV_per_atom_of_its_element": {"Sr 4d": 0.61, "Ga 4s": 0.015, "Ga 4p": 0.56, "N 2p": 0.075}}, "ground_state": {"method": "r²SCAN", "program": "our DFT code", "energy_above_hull_meV_per_atom": 0, "magnetic_order": "none"}, "notes_on_the_results": {"notes": ["Within 1.5 eV of the Fermi level the density of states, per eV and atom and averaged over about 0.1 eV, is highest (1.21) at −1.10 eV. It stays above half of that from −1.73 to −0.88 eV. Unaveraged, it is under 0.002, as in a gap or a very light band, from about −0.76 to −0.36 eV."]}, "run_times": {"this_property": ["Our DFT code, r²SCAN single point with density of states, 2 runs (24 atoms, 6×6×6 k-mesh, 10×10×10 k-mesh for the density of states): 98 s to 1.9 min each on 16 vCPUs (AMD EPYC).", "Of these, the runs added for the analysis of the shells (methods run: r²SCAN) used 26 vCPU-minutes.", "Of these, the runs added for the analysis of the Fermi level (methods run: r²SCAN) used 30 vCPU-minutes.", "A calculation may also rest on runs that weren't added for it."]}}